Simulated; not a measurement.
{"formula": "RbCo2SbCl8", "space_group": "R-3", "property": "band gap", "method": {"name": "HSE06, without phonons or spin–orbit coupling, but for the values that name the coupling", "program": "dft", "known_error": "In our tests on 44 magnetic insulators of 3d metals, HSE06 missed the measured gap, mostly an edge of absorption, by 0.7 eV on average, and was usually too wide."}, "notes": ["Excitations within a partly filled d shell can absorb light far below this gap.", "That is with the moments along c, and is only an estimate, since a magnet's band edges may be other states in the two methods.", "Coordinates of k are in the reciprocal axes of the conventional cell.", "The remaining notes are on the crystal's structure and ground state.", "r²SCAN+U+rVV10 can choose the wrong magnetic order, or give one to a crystal that really has none."], "structure": {"cell": {"a": 6.348, "c": 27.182}, "sites": [["Rb", "3a", 0, 0, 0], ["Co", "6c", 0, 0, 0.2508], ["Sb", "3b", 0, 0, 0.5], ["Cl", "6c", 0, 0, 0.3317], ["Cl", "18f", 0.0172, 0.351, 0.5565]], "relaxed_in": "r²SCAN+U+rVV10 (U = 2.3 eV on Co)", "starting_structure": "a calculated one from the Alexandria database"}, "values": {"band_gap_eV": 3.78, "gap_type": "indirect", "valence_top_at": "zone-boundary point k = (0, 0.5, 1)", "conduction_bottom_at": "zone-boundary point k = (0.5, 0, 0.5)", "least_direct_gap_eV": 3.81, "least_direct_gap_at": "zone-boundary point k = (0, 0.5, 1)", "band_gap_with_spin_orbit_eV": 3.7, "sizes_of_the_largest_moments_within_atomic_spheres_μB": {"Co": 2.56}}, "ground_state": {"method": "r²SCAN+U+rVV10", "program": "dft", "energy_above_hull_meV_per_atom": 77, "band_gap_eV": 2.91, "band_gap_with_spin_orbit_eV": 2.83, "magnetic_order": "antiferromagnetic"}, "notes_on_the_results": {"notes": ["The gap with spin–orbit coupling is HSE06's, less the 0.08 eV that the coupling takes from the gap in r²SCAN+U+rVV10 on this structure."]}, "run_times": {"this_property": ["HSE06 single point with band energies (12 atoms, 25 k-points, bands at 4 k-points, spin-polarised): 38 s on 16 vCPUs (AMD EPYC)."]}}